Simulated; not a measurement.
{"formula": "Y3InS6", "space_group": "Pnnm", "property": "phonon spectrum", "method": {"name": "harmonic phonons by finite displacements in r²SCAN", "program": "The DFT code for the forces and phonopy 4.13 for the interpolation, with our own scripts for the force constants and sums", "known_error": "In our tests of r²SCAN on insulators without moments, the highest optical frequency at Γ, without any longitudinal shift, was typically 1.3% from the measured one (91 crystals) and the entropy at 298 K 1.2% (62), with nine in ten within about 6 and 4%, but one soft polar mode was 30% too low."}, "notes": ["The force constants are from frozen waves at 8 distinct wavevectors, on a superlattice that is at least 7 Å across.", "The LO–TO splitting is from Born charges and ε∞ found by perturbation theory with r²SCAN.", "The optical frequencies at Γ are without the shift of the longitudinal modes.", "On a superlattice under 10 Å across the displacements may be off by 5% or more, since it has few of the long waves on which they rest.", "The sums over the modes are given whether or not the crystal survives to each temperature, and leave out anharmonicity and thermal expansion.", "An instability between the calculated wavevectors could be missed, as could a weak one to a uniform strain.", "The Debye temperature is that of a Debye spectrum with the same mean frequency, and can lie far from the usual one, which rests on the sound waves.", "The dispersion's lines are in the reciprocal axes of the conventional cell, and run from Γ up to the wave that doubles the primitive cell. A point with * is interpolated, which is least sure for the lowest branches, and can make a real mode imaginary. At ζ = 0 the longitudinal modes have their shift for that direction. On a superlattice under 10 Å across, a low mode with * can be off by half or more, as one was in our test of HfVGe. Only the lowest and the highest modes are listed, and … stands for the rest.", "Wavevectors q are in the reciprocal axes of the conventional cell.", "The remaining notes are on the crystal's structure and ground state.", "The gap in r²SCAN is typically 20 to 30% too narrow, by our tests."], "values": {"has_imaginary_modes": false, "highest_frequency_cm-1": 399, "optical_frequencies_at_gamma_cm-1": [36, 42, 53, 58, 59, 61, 63, 67, 72, 72, 72, 78, 79, 80, 86, 89, 90, 91, 93, 95, 96, 97, 101, 102, 102, 105, 108, 108, 113, 122, 126, 127, 127, 129, 143, 144, 147, 147, 152, 153, 161, 161, 162, 169, 170, 179, 181, 181, 182, 184, 184, 186, 187, 192, 192, 193, 195, 197, 197, 200, 200, 202, 203, 205, 206, 208, 210, 210, 210, 214, 214, 215, 215, 221, 221, 222, 226, 228, 229, 234, 236, 236, 238, 243, 246, 249, 250, 251, 254, 257, 259, 259, 261, 265, 267, 270, 270, 272, 276, 280, 293, 294, 297, 297, 306, 306, 312, 312, 316, 316, 317, 333, 343, 373, 373, 393, 397], "highest_longitudinal_frequency_at_gamma_cm-1": 399, "frequencies_at_zone_boundary_cm-1": {"q = (0, 1/2, 0)": [28, 28, 30, 30, 44, 44, 56, 56, 68, 68, 68, 68, 74, 74, 77, 77, 80, 80, 84, 84, 87, 87, 95, 95, 99, 99, 101, 101, 109, 109, 114, 114, 120, 120, 127, 127, 137, 137, 148, 148, 150, 150, 156, 156, 167, 167, 169, 169, 176, 176, 179, 179, 187, 187, 189, 189, 192, 192, 194, 194, 198, 198, 199, 199, 205, 205, 206, 206, 208, 208, 212, 212, 215, 215, 216, 216, 220, 220, 226, 226, 233, 233, 237, 237, 243, 243, 244, 244, 249, 249, 252, 252, 259, 259, 266, 266, 266, 266, 270, 270, 278, 278, 290, 290, 294, 294, 300, 300, 311, 311, 313, 313, 328, 328, 343, 343, 373, 373, 396, 396], "q = (1/2, 0, 0)": [32, 32, 35, 35, 44, 44, 53, 53, 62, 62, 66, 66, 67, 67, 74, 74, 87, 87, 91, 91, 92, 92, 95, 95, 99, 99, 102, 102, 108, 108, 115, 115, 123, 123, 129, 129, 133, 133, 140, 140, 146, 146, 161, 161, 170, 170, 170, 170, 179, 179, 180, 180, 186, 186, 188, 188, 193, 193, 193, 193, 197, 197, 199, 199, 205, 205, 205, 205, 208, 208, 212, 212, 213, 213, 215, 215, 223, 223, 227, 227, 232, 232, 236, 236, 237, 237, 245, 245, 253, 253, 257, 257, 258, 258, 264, 264, 266, 266, 271, 271, 275, 275, 294, 294, 298, 298, 306, 306, 312, 312, 314, 314, 321, 321, 338, 338, 373, 373, 396, 396], "q = (1/2, 1/2, 0)": [35, 35, 39, 39, 46, 46, 46, 46, 58, 58, 74, 74, 75, 75, 80, 80, 87, 87, 89, 89, 91, 91, 94, 94, 99, 99, 100, 100, 101, 101, 109, 109, 117, 117, 126, 126, 139, 139, 141, 141, 150, 150, 160, 160, 173, 173, 173, 173, 179, 179, 181, 181, 185, 185, 187, 187, 193, 193, 193, 193, 196, 196, 198, 198, 203, 203, 207, 207, 208, 208, 208, 208, 214, 214, 216, 216, 224, 224, 226, 226, 233, 233, 238, 238, 243, 243, 247, 247, 248, 248, 252, 252, 259, 259, 264, 264, 266, 266, 270, 270, 282, 282, 287, 287, 299, 299, 300, 300, 311, 311, 314, 314, 333, 333, 334, 334, 373, 373, 396, 396], "q = (1/2, 0, 1/2)": [69, 69, 72, 72, 90, 90, 90, 90, 92, 92, 96, 96, 97, 97, 98, 98, 102, 102, 105, 105, 108, 108, 119, 119, 124, 124, 124, 124, 126, 126, 138, 138, 140, 140, 155, 155, 161, 161, 166, 166, 167, 167, 167, 167, 175, 175, 176, 176, 182, 182, 184, 184, 191, 191, 193, 193, 197, 197, 201, 201, 202, 202, 209, 209, 209, 209, 210, 210, 214, 214, 221, 221, 223, 223, 225, 225, 234, 234, 238, 238, 240, 240, 244, 244, 250, 250, 253, 253, 254, 254, 259, 259, 270, 270, 270, 270, 273, 273, 279, 279, 284, 284, 286, 286, 290, 290, 299, 299, 299, 299, 300, 300, 305, 305, 329, 329, 364, 364, 388, 388], "q = (0, 0, 1/2)": [69, 69, 72, 72, 89, 89, 91, 91, 95, 95, 95, 95, 98, 98, 100, 100, 100, 100, 102, 102, 109, 109, 119, 119, 122, 122, 127, 127, 130, 130, 131, 131, 143, 143, 155, 155, 160, 160, 162, 162, 165, 165, 170, 170, 174, 174, 180, 180, 181, 181, 186, 186, 188, 188, 188, 188, 199, 199, 200, 200, 204, 204, 205, 205, 211, 211, 212, 212, 221, 221, 222, 222, 222, 222, 223, 223, 234, 234, 239, 239, 242, 242, 248, 248, 249, 249, 253, 253, 254, 254, 259, 259, 259, 259, 272, 272, 278, 278, 279, 279, 281, 281, 288, 288, 290, 290, 298, 298, 299, 299, 301, 301, 306, 306, 329, 329, 364, 364, 388, 388], "q = (0, 1/2, 1/2)": [69, 69, 72, 72, 89, 89, 90, 90, 95, 95, 95, 95, 99, 99, 100, 100, 100, 100, 103, 103, 109, 109, 119, 119, 120, 120, 124, 124, 131, 131, 132, 132, 144, 144, 155, 155, 156, 156, 161, 161, 169, 169, 173, 173, 175, 175, 179, 179, 180, 180, 186, 186, 188, 188, 188, 188, 198, 198, 200, 200, 204, 204, 206, 206, 211, 211, 211, 211, 218, 218, 221, 221, 223, 223, 228, 228, 233, 233, 240, 240, 242, 242, 246, 246, 250, 250, 250, 250, 255, 255, 256, 256, 261, 261, 274, 274, 277, 277, 279, 279, 282, 282, 286, 286, 291, 291, 297, 297, 298, 298, 301, 301, 306, 306, 329, 329, 364, 364, 388, 388], "q = (1/2, 1/2, 1/2)": [69, 69, 72, 72, 89, 89, 90, 90, 93, 93, 95, 95, 98, 98, 101, 101, 101, 101, 103, 103, 110, 110, 120, 120, 120, 120, 124, 124, 127, 127, 139, 139, 141, 141, 155, 155, 160, 160, 161, 161, 166, 166, 171, 171, 173, 173, 178, 178, 181, 181, 190, 190, 192, 192, 192, 192, 195, 195, 197, 197, 205, 205, 206, 206, 210, 210, 211, 211, 219, 219, 220, 220, 222, 222, 225, 225, 233, 233, 238, 238, 240, 240, 242, 242, 250, 250, 251, 251, 257, 257, 257, 257, 271, 271, 272, 272, 273, 273, 277, 277, 284, 284, 287, 287, 289, 289, 298, 298, 299, 299, 301, 301, 306, 306, 329, 329, 364, 364, 388, 388]}, "dispersion_cm-1": {"(ζ, 0, 0)": {"ζ = 0": [0, 0, 0, 36, 42, 53, 58, 59, 61, 63, 71, 71, 72, 72, 78, 79, 80, 86, "…", 343, 373, 373, 393, 399], "ζ = 1/4*": [18, 18, 32, 36, 42, 50, 52, 54, 60, 61, 67, 68, 71, 73, 77, 78, "…", 341, 373, 373, 394, 398], "ζ = 1/2": [32, 32, 35, 35, 44, 44, 53, 53, 62, 62, 66, 66, 67, 67, 75, 75, 87, 87, 91, 91, 92, 92, 95, 95, 99, 99, 102, 102, 108, 108, "…", 314, 314, 321, 321, 338, 338, 373, 373, 396, 396]}, "(0, ζ, 0)": {"ζ = 0": [0, 0, 0, 36, 42, 53, 58, 59, 61, 63, 67, 71, 72, 73, 78, 79, 80, "…", 343, 373, 373, 396, 397], "ζ = 1/4*": [15, 15, 29, 35, 42, 44, 51, 61, 65, 67, 68, 71, 74, 75, 78, "…", 343, 373, 373, 396, 397], "ζ = 1/2": [28, 28, 30, 30, 44, 44, 56, 56, 68, 68, 68, 68, 74, 74, 77, 77, 80, 80, 84, 84, 87, 87, 95, 95, 99, 99, 101, 101, 109, 109, "…", 313, 313, 328, 328, 343, 343, 373, 373, 396, 396]}, "(0, 0, ζ)": {"ζ = 0": [0, 0, 0, 36, 49, 53, 58, 59, 61, 63, 67, 71, 72, 72, 78, 79, 80, 86, "…", 343, 373, 373, 393, 397], "ζ = 1/4*": [57, 62, 68, 69, 75, 76, 77, 78, 83, 85, 86, 89, 90, 90, 94, "…", 329, 367, 368, 390, 390], "ζ = 1/2": [69, 69, 72, 72, 89, 89, 91, 91, 95, 95, 95, 95, 98, 98, 100, 100, 100, 100, 102, 102, 109, 109, 119, 119, 122, 122, 127, 127, 130, 130, "…", 301, 301, 306, 306, 329, 329, 364, 364, 388, 388]}}, "density_of_states": {"bin_width_cm-1": 20, "percent_of_modes": [0, 0, 2, 5, 8, 7, 6, 6, 6, 9, 10, 9, 8, 7, 8, 3, 2, 0, 2, 2]}, "mean_frequency_cm-1": 196, "mean_frequency_by_element_cm-1": {"Y": 141, "In": 122, "S": 235}, "debye_temperature_of_the_mean_frequency_K": 376, "widest_gap_cm-1": 21, "branch_groups": [{"branches": 116, "range_cm-1": [0, 343], "kinetic_energy_percent": {"S": 59, "Y": 31, "In": 10}}, {"branches": 2, "range_cm-1": [364, 373], "kinetic_energy_percent": {"S": 98}}, {"branches": 2, "range_cm-1": [388, 399], "kinetic_energy_percent": {"S": 87, "In": 12}}], "zero_point_energy_meV_per_atom": 36.4, "vibrational_free_energy_meV_per_atom": {"50 K": 36, "100 K": 33, "200 K": 17, "298 K": -9, "600 K": -132, "1000 K": -353}, "vibrational_entropy_J_per_K_mol_atoms": {"50 K": 2.4, "100 K": 8.9, "200 K": 21.2, "298 K": 30.0, "600 K": 46.6, "1000 K": 59.2}, "isochoric_heat_capacity_J_per_K_mol_atoms": {"50 K": 5.4, "100 K": 13.8, "200 K": 20.9, "298 K": 22.9, "600 K": 24.4, "1000 K": 24.8}, "isochoric_specific_heat_at_298_K_J_per_g_K": 0.4, "mean_on_site_force_constant_N_per_m": {"Y": 121, "In": 136, "S": 113}, "rms_displacement_along_one_axis_at_298_K_Å": {"Y": 0.083, "In": 0.095, "S": 0.085}, "rms_displacement_along_one_axis_at_0_K_Å": {"Y": 0.04, "In": 0.04, "S": 0.05}, "rms_displacement_by_axis_at_298_K_Å": {"Y": {"a": 0.087, "b": 0.087, "c": 0.076}, "In": {"a": 0.094, "b": 0.089, "c": 0.101}, "S": {"a": 0.088, "b": 0.084, "c": 0.085}}}, "structure": {"cell": {"a": 13.51, "b": 16.473, "c": 3.847}, "sites": [["Y", "4g", 0.2488, 0.1073, 0], ["Y", "4g", 0.3105, 0.8543, 0], ["Y", "4g", 0.4612, 0.2757, 0], ["In", "2a", 0, 0, 0], ["In", "2c", 0, 0.5, 0], ["S", "4g", 0.1116, 0.8824, 0], ["S", "4g", 0.1126, 0.2539, 0], ["S", "4g", 0.1821, 0.713, 0], ["S", "4g", 0.1919, 0.4796, 0], ["S", "4g", 0.404, 0.5861, 0], ["S", "4g", 0.4805, 0.1047, 0]], "relaxed_in": "r²SCAN", "starting_structure": "a calculated one from the Materials Cloud three-dimensional crystals database, as copied in the data set Massive Atomic Diversity"}, "ground_state": {"method": "r²SCAN", "program": "dft", "energy_above_hull_meV_per_atom": 12, "magnetic_order": "none"}, "notes_on_the_results": {"notes": ["The zone's boundary is listed only where a wave doubles the cell. The softest mode there has 42% of its kinetic energy on In, 34% on Y and 24% on S, and moves the atoms mostly along c. In moves furthest."]}, "run_times": {"this_property": ["r²SCAN single point, 168 runs: from 22 s (40 atoms, 32 k-points) to 81 s (80 atoms, 16 k-points) on 16 vCPUs, summing to 2.2 h.", "r²SCAN DFPT permittivity and Born charges with their ground state (40 atoms, 28 k-points, further k-points of its own for the field's response): 2.4 min on 16 vCPUs (AMD EPYC).", "phonopy, phonon spectrum and thermal properties from given force constants (40 atoms): 10 s on 4 vCPUs (AMD EPYC).", "phonopy, phonon density of states from given force constants (40 atoms): 4 s on 4 vCPUs (AMD EPYC).", "phonopy, phonon dispersion from given force constants (40 atoms): 3 s on 4 vCPUs (AMD EPYC).", "Together these used 36 vCPU-hours."]}}